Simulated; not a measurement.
{"material": "amorphous Hf₀.₉Sc₀.₁O₁.₉₅ on GaN", "family": "amorphous insulators on GaN and silicon carbide", "design": {"channel": "GaN", "host": "Hf", "guest": "Sc", "share": 0.1, "nitrogen": 0}, "what": "one periodic stack of amorphous Hf₀.₉Sc₀.₁O₁.₉₅ and GaN(0001), with two interfaces", "formula": "Ga120Hf32Sc4H18N120O79", "method": "Quenched from the melt with the learned potential PET-MAD, and partly relaxed in r²SCAN with the channel's inner planes held. The barriers use this stack's line-up, HSE06 edges for the channel, and dielectric-dependent PBE0 edges for the vibrating glass. The channel is two mirrored halves, whose backs are capped with hydrogen and face each other across a gap.", "check_against_measurements": {"summary": "Barriers for holes were compared with 18 photoemission values from three groups, mostly of simple oxides on GaN. A change of insulator within one group's values was 0.63 eV off, against 1.03 eV for predicting no change, but among the metal oxides alone it was hardly better than predicting no change. Barriers for electrons failed the same check (1.6 eV off, no better than no change), and oxynitrides, the interface's own dipole and the other properties are unchecked.", "properties": {"barrier for holes": {"bar": "missed, with an error in a change of 0.63 eV, where 0.5 was allowed and predicting no change gives 1.03", "least_change_taken_as_resolved": "0.65 eV"}}, "failed": {"barrier for electrons": "an error in a change of 1.63 eV, against a bar of 0.50 and 1.60 for predicting no change"}}, "known_limit": "Against 12 measured cases on GaN and SiC, ten of this method's conduction edges were within about 0.8 eV, as often high as low. MgO's was about 3 eV too low, and that of an oxide of Al and Ti 1.5 eV too high. So a change in the barrier for electrons between insulators was no better than predicting none.", "caveats": ["By our own rule, a cell is partly crystallised if its cations' strongest Bragg peak is over half a perfect crystal's. Glassy ones have 0.15 to 0.4 of it, and some lie between.", "The hybrid's gaps of these glasses can miss those of real films by about 2 eV either way. Silica's is 9.9 eV against a measured 8.9 (Afanas'ev and Stesmans, 2000), and MgO's barriers on GaN are 2.3 eV for holes and 0.1 for electrons, against a measured 1.2 and 2.8 (Supardan and colleagues, 2019)."], "against_photoemission": "This very pair wasn't compared. In the check's HfO₂ on GaN, the barrier for holes is 0.31 eV above the median of 2 series of measurements (whose values span 1.3 eV). This design may miss by another amount.", "quench_ps": 13.8, "partly_crystallised": false, "strongest_bragg_peak_of_the_cations": 0.325, "barriers_ev": {"electrons": 2.022, "holes": 0.882}, "r2scan_gap_at_one_k_point_ev": 2.411, "largest_force_left_ev_angstrom": 0.095, "structure_from_learned_potential": {"lattice_angstrom": [[9.567, 5.524, 0.0], [-9.567, 5.524, 0.0], [0.0, 0.0, 44.343]], "sites_fractional": [["Ga", 0.9976, 0.5016, 0.6321], ["Ga", 0.1608, 0.8342, 0.6327], ["Ga", 0.9966, 0.0, 0.6328], ["Ga", 0.1621, 0.3352, 0.6327], ["Ga", 0.3291, 0.6657, 0.6322], ["Ga", 0.3273, 0.1647, 0.6325], ["Ga", 0.4969, 0.4976, 0.6323], ["Ga", 0.6619, 0.8319, 0.6308], ["Ga", 0.4966, 0.9982, 0.6305], ["Ga", 0.6615, 0.3326, 0.6329], ["Ga", 0.8255, 0.6642, 0.6335], ["Ga", 0.8283, 0.165, 0.6322], ["N", 0.1645, 0.6689, 0.6181], ["N", 0.3289, 0.9986, 0.6181], ["N", 0.1632, 0.1683, 0.6185], ["N", 0.3301, 0.4985, 0.6183], ["N", 0.4947, 0.8313, 0.6173], ["N", 0.494, 0.3306, 0.6181], ["N", 0.6625, 0.6653, 0.6178], ["N", 0.8301, 0.9987, 0.618], ["N", 0.664, 0.1676, 0.6179], ["N", 0.8288, 0.4987, 0.6187], ["N", 0.9925, 0.8318, 0.6183], ["N", 0.9944, 0.3332, 0.6183], ["Ga", 0.1667, 0.6673, 0.5741], ["Ga", 0.3324, 0.9997, 0.574], ["Ga", 0.1663, 0.1671, 0.5743], ["Ga", 0.3332, 0.4996, 0.5742], ["Ga", 0.4991, 0.8328, 0.5736], ["Ga", 0.4993, 0.3328, 0.5742], ["Ga", 0.6665, 0.6663, 0.5739], ["Ga", 0.8334, 0.9999, 0.574], ["Ga", 0.6669, 0.1673, 0.574], ["Ga", 0.8328, 0.4998, 0.5744], ["Ga", 0.9987, 0.8329, 0.5744], ["Ga", 0.9994, 0.3335, 0.5742], ["N", 0.0, 0.5, 0.5597], ["N", 0.1667, 0.8333, 0.5597], ["N", 0.0, 0.0, 0.5597], ["N", 0.1667, 0.3333, 0.5597], ["N", 0.3333, 0.6667, 0.5597], ["N", 0.3333, 0.1667, 0.5597], ["N", 0.5, 0.5, 0.5597], ["N", 0.6667, 0.8333, 0.5597], ["N", 0.5, 0.0, 0.5597], ["N", 0.6667, 0.3333, 0.5597], ["N", 0.8333, 0.6667, 0.5597], ["N", 0.8333, 0.1667, 0.5597], ["Ga", 0.0, 0.5, 0.5156], ["Ga", 0.1667, 0.8333, 0.5156], ["Ga", 0.0, 0.0, 0.5156], ["Ga", 0.1667, 0.3333, 0.5156], ["Ga", 0.3333, 0.6667, 0.5156], ["Ga", 0.3333, 0.1667, 0.5156], ["Ga", 0.5, 0.5, 0.5156], ["Ga", 0.6667, 0.8333, 0.5156], ["Ga", 0.5, 0.0, 0.5156], ["Ga", 0.6667, 0.3333, 0.5156], ["Ga", 0.8333, 0.6667, 0.5156], ["Ga", 0.8333, 0.1667, 0.5156], ["N", 0.1667, 0.6667, 0.5012], ["N", 0.3333, 1.0, 0.5012], ["N", 0.1667, 0.1667, 0.5012], ["N", 0.3333, 0.5, 0.5012], ["N", 0.5, 0.8333, 0.5012], ["N", 0.5, 0.3333, 0.5012], ["N", 0.6667, 0.6667, 0.5012], ["N", 0.8333, 1.0, 0.5012], ["N", 0.6667, 0.1667, 0.5012], ["N", 0.8333, 0.5, 0.5012], ["N", 0.0, 0.8333, 0.5012], ["N", 1.0, 0.3333, 0.5012], ["Ga", 0.1667, 0.6667, 0.457], ["Ga", 0.3333, 1.0, 0.457], ["Ga", 0.1667, 0.1667, 0.457], ["Ga", 0.3333, 0.5, 0.457], ["Ga", 0.5, 0.8333, 0.457], ["Ga", 0.5, 0.3333, 0.457], ["Ga", 0.6667, 0.6667, 0.457], ["Ga", 0.8333, 1.0, 0.457], ["Ga", 0.6667, 0.1667, 0.457], ["Ga", 0.8333, 0.5, 0.457], ["Ga", 0.0, 0.8333, 0.457], ["Ga", 1.0, 0.3333, 0.457], ["N", 0.0, 0.5, 0.4426], ["N", 0.1667, 0.8333, 0.4426], ["N", 0.0, 0.0, 0.4426], ["N", 0.1667, 0.3333, 0.4426], ["N", 0.3333, 0.6667, 0.4426], ["N", 0.3333, 0.1667, 0.4426], ["N", 0.5, 0.5, 0.4426], ["N", 0.6667, 0.8333, 0.4426], ["N", 0.5, 0.0, 0.4426], ["N", 0.6667, 0.3333, 0.4426], ["N", 0.8333, 0.6667, 0.4426], ["N", 0.8333, 0.1667, 0.4426], ["Ga", 0.0, 0.5, 0.3985], ["Ga", 0.1667, 0.8333, 0.3985], ["Ga", 0.0, 0.0, 0.3985], ["Ga", 0.1667, 0.3333, 0.3985], ["Ga", 0.3333, 0.6667, 0.3985], ["Ga", 0.3333, 0.1667, 0.3985], ["Ga", 0.5, 0.5, 0.3985], ["Ga", 0.6667, 0.8333, 0.3985], ["Ga", 0.5, 0.0, 0.3985], ["Ga", 0.6667, 0.3333, 0.3985], ["Ga", 0.8333, 0.6667, 0.3985], ["Ga", 0.8333, 0.1667, 0.3985], ["N", 0.1667, 0.6667, 0.384], ["N", 0.3333, 1.0, 0.384], ["N", 0.1667, 0.1667, 0.384], ["N", 0.3333, 0.5, 0.384], ["N", 0.5, 0.8333, 0.384], ["N", 0.5, 0.3333, 0.384], ["N", 0.6667, 0.6667, 0.384], ["N", 0.8333, 1.0, 0.384], ["N", 0.6667, 0.1667, 0.384], ["N", 0.8333, 0.5, 0.384], ["N", 0.0, 0.8333, 0.384], ["N", 1.0, 0.3333, 0.384], ["H", 0.3333, 1.0, 0.361], ["H", 0.1667, 0.1667, 0.361], ["H", 0.3333, 0.5, 0.361], ["H", 0.5, 0.8333, 0.361], ["H", 0.6667, 0.6667, 0.361], ["H", 0.6667, 0.1667, 0.361], ["H", 0.8333, 0.5, 0.361], ["H", 0.0, 0.8333, 0.361], ["H", 1.0, 0.3333, 0.361], ["Ga", 0.0053, 0.5031, 0.0004], ["Ga", 0.1712, 0.835, 0.9997], ["Ga", 0.0067, 0.0011, 0.0022], ["Ga", 0.1684, 0.3363, 0.0008], ["Ga", 0.3474, 0.6766, 0.9963], ["Ga", 0.3325, 0.1702, 0.9991], ["Ga", 0.5018, 0.5028, 0.9993], ["Ga", 0.6765, 0.8412, 0.9998], ["Ga", 0.4994, 0.0027, 0.0018], ["Ga", 0.67, 0.3389, 0.0007], ["Ga", 0.8342, 0.6646, 0.9984], ["Ga", 0.8367, 0.1686, 0.0037], ["N", 0.1781, 0.672, 0.0133], ["N", 0.3324, 0.0037, 0.0144], ["N", 0.1695, 0.1698, 0.0156], ["N", 0.3383, 0.5075, 0.0135], ["N", 0.5092, 0.8402, 0.0143], ["N", 0.5006, 0.3352, 0.0137], ["N", 0.6695, 0.6692, 0.0131], ["N", 0.8403, 0.0026, 0.0158], ["N", 0.6678, 0.1703, 0.0148], ["N", 0.8363, 0.5017, 0.0149], ["N", 0.0016, 0.8297, 0.0139], ["N", 0.0028, 0.3367, 0.0152], ["Ga", 0.1693, 0.6678, 0.0578], ["Ga", 0.3325, 0.0006, 0.0586], ["Ga", 0.1674, 0.1673, 0.059], ["Ga", 0.3346, 0.5021, 0.0578], ["Ga", 0.5008, 0.8333, 0.0583], ["Ga", 0.4996, 0.3333, 0.0582], ["Ga", 0.6672, 0.6668, 0.0579], ["Ga", 0.8339, 0.9996, 0.0594], ["Ga", 0.6664, 0.1674, 0.059], ["Ga", 0.8339, 0.5005, 0.0586], ["Ga", 0.0, 0.8321, 0.0583], ["Ga", 0.001, 0.3345, 0.059], ["N", 0.0, 0.5, 0.073], ["N", 0.1667, 0.8333, 0.073], ["N", 0.0, 0.0, 0.073], ["N", 0.1667, 0.3333, 0.073], ["N", 0.3333, 0.6667, 0.073], ["N", 0.3333, 0.1667, 0.073], ["N", 0.5, 0.5, 0.073], ["N", 0.6667, 0.8333, 0.073], ["N", 0.5, 0.0, 0.073], ["N", 0.6667, 0.3333, 0.073], ["N", 0.8333, 0.6667, 0.073], ["N", 0.8333, 0.1667, 0.073], ["Ga", 0.0, 0.5, 0.1171], ["Ga", 0.1667, 0.8333, 0.1171], ["Ga", 0.0, 0.0, 0.1171], ["Ga", 0.1667, 0.3333, 0.1171], ["Ga", 0.3333, 0.6667, 0.1171], ["Ga", 0.3333, 0.1667, 0.1171], ["Ga", 0.5, 0.5, 0.1171], ["Ga", 0.6667, 0.8333, 0.1171], ["Ga", 0.5, 0.0, 0.1171], ["Ga", 0.6667, 0.3333, 0.1171], ["Ga", 0.8333, 0.6667, 0.1171], ["Ga", 0.8333, 0.1667, 0.1171], ["N", 0.1667, 0.6667, 0.1316], ["N", 0.3333, 1.0, 0.1316], ["N", 0.1667, 0.1667, 0.1316], ["N", 0.3333, 0.5, 0.1316], ["N", 0.5, 0.8333, 0.1316], ["N", 0.5, 0.3333, 0.1316], ["N", 0.6667, 0.6667, 0.1316], ["N", 0.8333, 1.0, 0.1316], ["N", 0.6667, 0.1667, 0.1316], ["N", 0.8333, 0.5, 0.1316], ["N", 0.0, 0.8333, 0.1316], ["N", 1.0, 0.3333, 0.1316], ["Ga", 0.1667, 0.6667, 0.1757], ["Ga", 0.3333, 1.0, 0.1757], ["Ga", 0.1667, 0.1667, 0.1757], ["Ga", 0.3333, 0.5, 0.1757], ["Ga", 0.5, 0.8333, 0.1757], ["Ga", 0.5, 0.3333, 0.1757], ["Ga", 0.6667, 0.6667, 0.1757], ["Ga", 0.8333, 1.0, 0.1757], ["Ga", 0.6667, 0.1667, 0.1757], ["Ga", 0.8333, 0.5, 0.1757], ["Ga", 0.0, 0.8333, 0.1757], ["Ga", 1.0, 0.3333, 0.1757], ["N", 0.0, 0.5, 0.1901], ["N", 0.1667, 0.8333, 0.1901], ["N", 0.0, 0.0, 0.1901], ["N", 0.1667, 0.3333, 0.1901], ["N", 0.3333, 0.6667, 0.1901], ["N", 0.3333, 0.1667, 0.1901], ["N", 0.5, 0.5, 0.1901], ["N", 0.6667, 0.8333, 0.1901], ["N", 0.5, 0.0, 0.1901], ["N", 0.6667, 0.3333, 0.1901], ["N", 0.8333, 0.6667, 0.1901], ["N", 0.8333, 0.1667, 0.1901], ["Ga", 0.0, 0.5, 0.2343], ["Ga", 0.1667, 0.8333, 0.2343], ["Ga", 0.0, 0.0, 0.2343], ["Ga", 0.1667, 0.3333, 0.2343], ["Ga", 0.3333, 0.6667, 0.2343], ["Ga", 0.3333, 0.1667, 0.2343], ["Ga", 0.5, 0.5, 0.2343], ["Ga", 0.6667, 0.8333, 0.2343], ["Ga", 0.5, 0.0, 0.2343], ["Ga", 0.6667, 0.3333, 0.2343], ["Ga", 0.8333, 0.6667, 0.2343], ["Ga", 0.8333, 0.1667, 0.2343], ["N", 0.1667, 0.6667, 0.2487], ["N", 0.3333, 1.0, 0.2487], ["N", 0.1667, 0.1667, 0.2487], ["N", 0.3333, 0.5, 0.2487], ["N", 0.5, 0.8333, 0.2487], ["N", 0.5, 0.3333, 0.2487], ["N", 0.6667, 0.6667, 0.2487], ["N", 0.8333, 1.0, 0.2487], ["N", 0.6667, 0.1667, 0.2487], ["N", 0.8333, 0.5, 0.2487], ["N", 0.0, 0.8333, 0.2487], ["N", 1.0, 0.3333, 0.2487], ["H", 0.3333, 1.0, 0.2717], ["H", 0.1667, 0.1667, 0.2717], ["H", 0.3333, 0.5, 0.2717], ["H", 0.5, 0.8333, 0.2717], ["H", 0.6667, 0.6667, 0.2717], ["H", 0.6667, 0.1667, 0.2717], ["H", 0.8333, 0.5, 0.2717], ["H", 0.0, 0.8333, 0.2717], ["H", 1.0, 0.3333, 0.2717], ["O", 0.182, 0.6991, 0.9072], ["O", 0.1346, 0.3412, 0.6741], ["Sc", 0.6553, 0.4294, 0.8103], ["O", 0.3745, 0.7324, 0.8311], ["O", 0.0407, 0.4422, 0.8855], ["Hf", 0.4843, 0.9531, 0.8221], ["O", 0.7764, 0.7863, 0.8372], ["O", 0.6166, 0.9125, 0.8497], ["O", 0.6411, 0.0649, 0.7891], ["O", 0.3131, 0.2235, 0.8518], ["Hf", 0.1576, 0.5075, 0.7028], ["O", 0.4328, 0.5587, 0.8564], ["Hf", 0.2151, 0.8365, 0.7582], ["O", 0.6, 0.0978, 0.727], ["O", 0.4878, 0.0223, 0.9603], ["O", 0.5284, 0.2912, 0.7306], ["O", 0.0159, 0.5288, 0.9602], ["O", 0.3275, 0.6441, 0.6739], ["Hf", 0.9236, 0.8573, 0.8709], ["O", 0.3201, 0.0067, 0.7269], ["O", 0.3292, 0.5562, 0.7269], ["O", 0.4255, 0.7417, 0.8973], ["O", 0.0479, 0.8268, 0.7291], ["O", 0.5798, 0.8016, 0.7912], ["O", 0.1292, 0.6229, 0.8449], ["Hf", 0.4617, 0.6308, 0.7646], ["O", 0.3163, 0.7279, 0.7709], ["Hf", 0.4963, 0.6532, 0.6976], ["O", 0.5002, 0.4951, 0.9564], ["O", 0.6512, 0.2158, 0.8978], ["Hf", 0.0093, 0.6595, 0.933], ["O", 0.095, 0.1285, 0.9078], ["Hf", 0.5423, 0.17, 0.7652], ["O", 0.1276, 0.9287, 0.785], ["O", 0.5121, 0.0062, 0.6723], ["O", 0.8109, 0.6396, 0.6751], ["O", 0.0202, 0.5311, 0.6738], ["O", 0.8833, 0.1863, 0.9072], ["Hf", 0.0606, 0.2765, 0.8793], ["O", 0.5122, 0.5077, 0.674], ["O", 0.8202, 0.1372, 0.6738], ["O", 0.7211, 0.8674, 0.9582], ["Sc", 0.0987, 0.2789, 0.7704], ["O", 0.0709, 0.6824, 0.7881], ["Hf", 0.9116, 0.5116, 0.7652], ["Sc", 0.8223, 0.2393, 0.8104], ["O", 0.6244, 0.1448, 0.8435], ["O", 0.8131, 0.5967, 0.7878], ["O", 0.8274, 0.6385, 0.9568], ["O", 0.8495, 0.8656, 0.7777], ["Hf", 0.485, 0.2127, 0.8711], ["O", 0.829, 0.4108, 0.8309], ["O", 0.6678, 0.3355, 0.958], ["Hf", 0.3633, 0.8543, 0.9261], ["Hf", 0.5747, 0.7206, 0.8332], ["Hf", 0.1771, 0.0112, 0.9294], ["O", 0.8189, 0.1494, 0.9619], ["O", 0.0398, 0.337, 0.7287], ["Sc", 0.6423, 0.4753, 0.706], ["O", 0.8454, 0.5327, 0.9045], ["O", 0.3173, 0.1367, 0.6746], ["O", 0.531, 0.5465, 0.8026], ["Hf", 0.6551, 0.9852, 0.6999], ["O", 0.0145, 0.4167, 0.7868], ["O", 0.0978, 0.6219, 0.7305], ["O", 0.825, 0.0367, 0.7262], ["O", 0.4817, 0.3305, 0.9089], ["O", 0.6445, 0.6404, 0.9066], ["O", 0.5865, 0.3943, 0.8512], ["O", 0.0583, 0.9688, 0.839], ["O", 0.1201, 0.1394, 0.7287], ["Hf", 0.8933, 0.0434, 0.9352], ["O", 0.3781, 0.9901, 0.7856], ["Hf", 0.6645, 0.4928, 0.9273], ["O", 0.7967, 0.9165, 0.8987], ["O", 0.4678, 0.2528, 0.7973], ["Hf", 0.2618, 0.5896, 0.8738], ["Hf", 0.7519, 0.9638, 0.7683], ["O", 0.1798, 0.3402, 0.9603], ["Hf", 0.664, 0.1647, 0.9403], ["O", 0.6003, 0.9722, 0.9155], ["Hf", 0.2571, 0.0797, 0.8147], ["Hf", 0.9388, 0.794, 0.8046], ["Hf", 0.9376, 0.5289, 0.8635], ["Hf", 0.7191, 0.0853, 0.8756], ["O", 0.5676, 0.8196, 0.7306], ["O", 0.629, 0.3202, 0.6742], ["O", 0.4088, 0.7314, 0.9558], ["Hf", 0.3486, 0.3923, 0.8259], ["O", 0.0174, 0.839, 0.9085], ["O", 0.0158, 0.025, 0.6746], ["O", 0.3066, 0.1751, 0.957], ["O", 0.825, 0.519, 0.7258], ["O", 0.1295, 0.8367, 0.6736], ["O", 0.1797, 0.846, 0.956], ["Hf", 0.4855, 0.1499, 0.6971], ["Hf", 0.1919, 0.594, 0.8039], ["O", 0.2535, 0.4211, 0.9], ["O", 0.9077, 0.1438, 0.7846], ["Hf", 0.1528, 0.0043, 0.7043], ["O", 0.6354, 0.8242, 0.6724], ["O", 0.1794, 0.4054, 0.842], ["Hf", 0.5931, 0.7724, 0.9228], ["O", 0.3654, 0.0191, 0.8439], ["O", 0.5723, 0.5836, 0.7326], ["O", 0.3386, 0.0148, 0.9076], ["O", 0.935, 0.7008, 0.8503], ["O", 0.2088, 0.2236, 0.7981], ["Hf", 0.9949, 0.173, 0.7006], ["O", 0.8938, 0.1797, 0.8491], ["Hf", 0.98, 0.6671, 0.6983], ["O", 0.733, 0.3288, 0.7775], ["O", 0.2847, 0.4814, 0.7868], ["O", 0.0182, 0.9998, 0.9604], ["Hf", 0.3236, 0.3518, 0.9335]]}, "structure_after_r2scan": {"lattice_angstrom": [[9.567, 5.524, 0.0], [-9.567, 5.524, 0.0], [0.0, 0.0, 44.343]], "sites_fractional": [["Ga", 0.9979, 0.4992, 0.6324], ["Ga", 0.161, 0.8316, 0.6331], ["Ga", 0.9971, 0.9976, 0.6333], ["Ga", 0.1623, 0.3325, 0.633], ["Ga", 0.3297, 0.6633, 0.6327], ["Ga", 0.3276, 0.1621, 0.6329], ["Ga", 0.4973, 0.4955, 0.6327], ["Ga", 0.6623, 0.8294, 0.631], ["Ga", 0.4971, 0.996, 0.6306], ["Ga", 0.6617, 0.3303, 0.6332], ["Ga", 0.8261, 0.6619, 0.6339], ["Ga", 0.8291, 0.1629, 0.6326], ["N", 0.1651, 0.6668, 0.6184], ["N", 0.3291, 0.9965, 0.6182], ["N", 0.1636, 0.1659, 0.6188], ["N", 0.3305, 0.4964, 0.6185], ["N", 0.4952, 0.829, 0.6174], ["N", 0.4944, 0.3285, 0.6184], ["N", 0.6629, 0.663, 0.618], ["N", 0.8308, 0.9967, 0.6183], ["N", 0.6647, 0.1656, 0.6181], ["N", 0.8293, 0.4965, 0.6188], ["N", 0.993, 0.8298, 0.6186], ["N", 0.9951, 0.3312, 0.6184], ["Ga", 0.1669, 0.6672, 0.5744], ["Ga", 0.3324, 0.9995, 0.5742], ["Ga", 0.1665, 0.1669, 0.5746], ["Ga", 0.3331, 0.4994, 0.5745], ["Ga", 0.4991, 0.8325, 0.5737], ["Ga", 0.4992, 0.3327, 0.5744], ["Ga", 0.6667, 0.6661, 0.5742], ["Ga", 0.8335, 0.9997, 0.5743], ["Ga", 0.6671, 0.1673, 0.5742], ["Ga", 0.8328, 0.4996, 0.5746], ["Ga", 0.9986, 0.8328, 0.5746], ["Ga", 0.9994, 0.3332, 0.5744], ["N", 0.0, 0.5, 0.5597], ["N", 0.1667, 0.8333, 0.5597], ["N", 0.0, 0.0, 0.5597], ["N", 0.1667, 0.3333, 0.5597], ["N", 0.3333, 0.6667, 0.5597], ["N", 0.3333, 0.1667, 0.5597], ["N", 0.5, 0.5, 0.5597], ["N", 0.6667, 0.8333, 0.5597], ["N", 0.5, 0.0, 0.5597], ["N", 0.6667, 0.3333, 0.5597], ["N", 0.8333, 0.6667, 0.5597], ["N", 0.8333, 0.1667, 0.5597], ["Ga", 0.0, 0.5, 0.5156], ["Ga", 0.1667, 0.8333, 0.5156], ["Ga", 0.0, 0.0, 0.5156], ["Ga", 0.1667, 0.3333, 0.5156], ["Ga", 0.3333, 0.6667, 0.5156], ["Ga", 0.3333, 0.1667, 0.5156], ["Ga", 0.5, 0.5, 0.5156], ["Ga", 0.6667, 0.8333, 0.5156], ["Ga", 0.5, 0.0, 0.5156], ["Ga", 0.6667, 0.3333, 0.5156], ["Ga", 0.8333, 0.6667, 0.5156], ["Ga", 0.8333, 0.1667, 0.5156], ["N", 0.1667, 0.6667, 0.5012], ["N", 0.3333, 1.0, 0.5012], ["N", 0.1667, 0.1667, 0.5012], ["N", 0.3333, 0.5, 0.5012], ["N", 0.5, 0.8333, 0.5012], ["N", 0.5, 0.3333, 0.5012], ["N", 0.6667, 0.6667, 0.5012], ["N", 0.8333, 1.0, 0.5012], ["N", 0.6667, 0.1667, 0.5012], ["N", 0.8333, 0.5, 0.5012], ["N", 0.0, 0.8333, 0.5012], ["N", 1.0, 0.3333, 0.5012], ["Ga", 0.1667, 0.6667, 0.457], ["Ga", 0.3333, 1.0, 0.457], ["Ga", 0.1667, 0.1667, 0.457], ["Ga", 0.3333, 0.5, 0.457], ["Ga", 0.5, 0.8333, 0.457], ["Ga", 0.5, 0.3333, 0.457], ["Ga", 0.6667, 0.6667, 0.457], ["Ga", 0.8333, 1.0, 0.457], ["Ga", 0.6667, 0.1667, 0.457], ["Ga", 0.8333, 0.5, 0.457], ["Ga", 0.0, 0.8333, 0.457], ["Ga", 1.0, 0.3333, 0.457], ["N", 0.0, 0.5, 0.4426], ["N", 0.1667, 0.8333, 0.4426], ["N", 0.0, 0.0, 0.4426], ["N", 0.1667, 0.3333, 0.4426], ["N", 0.3333, 0.6667, 0.4426], ["N", 0.3333, 0.1667, 0.4426], ["N", 0.5, 0.5, 0.4426], ["N", 0.6667, 0.8333, 0.4426], ["N", 0.5, 0.0, 0.4426], ["N", 0.6667, 0.3333, 0.4426], ["N", 0.8333, 0.6667, 0.4426], ["N", 0.8333, 0.1667, 0.4426], ["Ga", 0.0, 0.5, 0.3985], ["Ga", 0.1667, 0.8333, 0.3985], ["Ga", 0.0, 0.0, 0.3985], ["Ga", 0.1667, 0.3333, 0.3985], ["Ga", 0.3333, 0.6667, 0.3985], ["Ga", 0.3333, 0.1667, 0.3985], ["Ga", 0.5, 0.5, 0.3985], ["Ga", 0.6667, 0.8333, 0.3985], ["Ga", 0.5, 0.0, 0.3985], ["Ga", 0.6667, 0.3333, 0.3985], ["Ga", 0.8333, 0.6667, 0.3985], ["Ga", 0.8333, 0.1667, 0.3985], ["N", 0.1667, 0.6667, 0.384], ["N", 0.3333, 1.0, 0.384], ["N", 0.1667, 0.1667, 0.384], ["N", 0.3333, 0.5, 0.384], ["N", 0.5, 0.8333, 0.384], ["N", 0.5, 0.3333, 0.384], ["N", 0.6667, 0.6667, 0.384], ["N", 0.8333, 1.0, 0.384], ["N", 0.6667, 0.1667, 0.384], ["N", 0.8333, 0.5, 0.384], ["N", 0.0, 0.8333, 0.384], ["N", 1.0, 0.3333, 0.384], ["H", 0.3333, 1.0, 0.361], ["H", 0.1667, 0.1667, 0.361], ["H", 0.3333, 0.5, 0.361], ["H", 0.5, 0.8333, 0.361], ["H", 0.6667, 0.6667, 0.361], ["H", 0.6667, 0.1667, 0.361], ["H", 0.8333, 0.5, 0.361], ["H", 0.0, 0.8333, 0.361], ["H", 1.0, 0.3333, 0.361], ["Ga", 0.0053, 0.503, 0.0006], ["Ga", 0.171, 0.8348, 0.9996], ["Ga", 0.007, 0.0008, 0.0025], ["Ga", 0.1696, 0.3367, 0.0009], ["Ga", 0.3431, 0.6762, 0.9978], ["Ga", 0.3326, 0.17, 0.9988], ["Ga", 0.5025, 0.5048, 0.9983], ["Ga", 0.6755, 0.84, 0.9993], ["Ga", 0.5006, 0.0028, 0.0011], ["Ga", 0.6707, 0.3378, 0.0002], ["Ga", 0.8351, 0.6642, 0.9981], ["Ga", 0.8373, 0.1681, 0.0039], ["N", 0.1756, 0.6721, 0.0141], ["N", 0.3334, 0.0039, 0.0141], ["N", 0.1702, 0.1698, 0.0157], ["N", 0.3393, 0.508, 0.0136], ["N", 0.5098, 0.8407, 0.0144], ["N", 0.5015, 0.3366, 0.013], ["N", 0.6703, 0.6693, 0.0128], ["N", 0.8398, 0.0013, 0.0157], ["N", 0.6686, 0.1702, 0.0149], ["N", 0.8362, 0.5012, 0.0149], ["N", 0.0018, 0.8295, 0.014], ["N", 0.0034, 0.3364, 0.0153], ["Ga", 0.1686, 0.6678, 0.0581], ["Ga", 0.3328, 0.0007, 0.0583], ["Ga", 0.1675, 0.1674, 0.0589], ["Ga", 0.3348, 0.502, 0.0578], ["Ga", 0.5013, 0.8339, 0.0582], ["Ga", 0.4997, 0.3338, 0.0578], ["Ga", 0.6672, 0.6668, 0.0576], ["Ga", 0.8337, 0.9993, 0.0592], ["Ga", 0.6663, 0.1673, 0.0589], ["Ga", 0.8337, 0.5004, 0.0584], ["Ga", 0.9999, 0.8317, 0.0582], ["Ga", 0.0012, 0.3345, 0.059], ["N", 0.0, 0.5, 0.073], ["N", 0.1667, 0.8333, 0.073], ["N", 0.0, 0.0, 0.073], ["N", 0.1667, 0.3333, 0.073], ["N", 0.3333, 0.6667, 0.073], ["N", 0.3333, 0.1667, 0.073], ["N", 0.5, 0.5, 0.073], ["N", 0.6667, 0.8333, 0.073], ["N", 0.5, 0.0, 0.073], ["N", 0.6667, 0.3333, 0.073], ["N", 0.8333, 0.6667, 0.073], ["N", 0.8333, 0.1667, 0.073], ["Ga", 0.0, 0.5, 0.1171], ["Ga", 0.1667, 0.8333, 0.1171], ["Ga", 0.0, 0.0, 0.1171], ["Ga", 0.1667, 0.3333, 0.1171], ["Ga", 0.3333, 0.6667, 0.1171], ["Ga", 0.3333, 0.1667, 0.1171], ["Ga", 0.5, 0.5, 0.1171], ["Ga", 0.6667, 0.8333, 0.1171], ["Ga", 0.5, 0.0, 0.1171], ["Ga", 0.6667, 0.3333, 0.1171], ["Ga", 0.8333, 0.6667, 0.1171], ["Ga", 0.8333, 0.1667, 0.1171], ["N", 0.1667, 0.6667, 0.1316], ["N", 0.3333, 1.0, 0.1316], ["N", 0.1667, 0.1667, 0.1316], ["N", 0.3333, 0.5, 0.1316], ["N", 0.5, 0.8333, 0.1316], ["N", 0.5, 0.3333, 0.1316], ["N", 0.6667, 0.6667, 0.1316], ["N", 0.8333, 1.0, 0.1316], ["N", 0.6667, 0.1667, 0.1316], ["N", 0.8333, 0.5, 0.1316], ["N", 0.0, 0.8333, 0.1316], ["N", 1.0, 0.3333, 0.1316], ["Ga", 0.1667, 0.6667, 0.1757], ["Ga", 0.3333, 1.0, 0.1757], ["Ga", 0.1667, 0.1667, 0.1757], ["Ga", 0.3333, 0.5, 0.1757], ["Ga", 0.5, 0.8333, 0.1757], ["Ga", 0.5, 0.3333, 0.1757], ["Ga", 0.6667, 0.6667, 0.1757], ["Ga", 0.8333, 1.0, 0.1757], ["Ga", 0.6667, 0.1667, 0.1757], ["Ga", 0.8333, 0.5, 0.1757], ["Ga", 0.0, 0.8333, 0.1757], ["Ga", 1.0, 0.3333, 0.1757], ["N", 0.0, 0.5, 0.1901], ["N", 0.1667, 0.8333, 0.1901], ["N", 0.0, 0.0, 0.1901], ["N", 0.1667, 0.3333, 0.1901], ["N", 0.3333, 0.6667, 0.1901], ["N", 0.3333, 0.1667, 0.1901], ["N", 0.5, 0.5, 0.1901], ["N", 0.6667, 0.8333, 0.1901], ["N", 0.5, 0.0, 0.1901], ["N", 0.6667, 0.3333, 0.1901], ["N", 0.8333, 0.6667, 0.1901], ["N", 0.8333, 0.1667, 0.1901], ["Ga", 0.0, 0.5, 0.2343], ["Ga", 0.1667, 0.8333, 0.2343], ["Ga", 0.0, 0.0, 0.2343], ["Ga", 0.1667, 0.3333, 0.2343], ["Ga", 0.3333, 0.6667, 0.2343], ["Ga", 0.3333, 0.1667, 0.2343], ["Ga", 0.5, 0.5, 0.2343], ["Ga", 0.6667, 0.8333, 0.2343], ["Ga", 0.5, 0.0, 0.2343], ["Ga", 0.6667, 0.3333, 0.2343], ["Ga", 0.8333, 0.6667, 0.2343], ["Ga", 0.8333, 0.1667, 0.2343], ["N", 0.1667, 0.6667, 0.2487], ["N", 0.3333, 1.0, 0.2487], ["N", 0.1667, 0.1667, 0.2487], ["N", 0.3333, 0.5, 0.2487], ["N", 0.5, 0.8333, 0.2487], ["N", 0.5, 0.3333, 0.2487], ["N", 0.6667, 0.6667, 0.2487], ["N", 0.8333, 1.0, 0.2487], ["N", 0.6667, 0.1667, 0.2487], ["N", 0.8333, 0.5, 0.2487], ["N", 0.0, 0.8333, 0.2487], ["N", 1.0, 0.3333, 0.2487], ["H", 0.3333, 1.0, 0.2717], ["H", 0.1667, 0.1667, 0.2717], ["H", 0.3333, 0.5, 0.2717], ["H", 0.5, 0.8333, 0.2717], ["H", 0.6667, 0.6667, 0.2717], ["H", 0.6667, 0.1667, 0.2717], ["H", 0.8333, 0.5, 0.2717], ["H", 0.0, 0.8333, 0.2717], ["H", 1.0, 0.3333, 0.2717], ["O", 0.1859, 0.6968, 0.9065], ["O", 0.1346, 0.3354, 0.6744], ["Sc", 0.6439, 0.4124, 0.81], ["O", 0.366, 0.7168, 0.8325], ["O", 0.0371, 0.4331, 0.8868], ["Hf", 0.4752, 0.9365, 0.822], ["O", 0.7694, 0.7748, 0.837], ["O", 0.6094, 0.898, 0.8504], ["O", 0.6321, 0.05, 0.789], ["O", 0.2964, 0.2012, 0.8538], ["Hf", 0.158, 0.501, 0.7032], ["O", 0.4289, 0.5462, 0.8573], ["Hf", 0.2079, 0.8217, 0.7587], ["O", 0.5996, 0.0917, 0.7269], ["O", 0.4947, 0.0238, 0.9597], ["O", 0.5273, 0.2847, 0.7308], ["O", 0.0192, 0.5261, 0.9605], ["O", 0.3284, 0.6402, 0.6742], ["Hf", 0.9122, 0.8361, 0.8716], ["O", 0.3216, 0.0036, 0.7283], ["O", 0.329, 0.5496, 0.727], ["O", 0.4254, 0.723, 0.8996], ["O", 0.0481, 0.8206, 0.7292], ["O", 0.5703, 0.7884, 0.7916], ["O", 0.1189, 0.606, 0.8449], ["Hf", 0.4541, 0.6159, 0.7653], ["O", 0.3105, 0.7126, 0.7719], ["Hf", 0.4972, 0.65, 0.6982], ["O", 0.5048, 0.5017, 0.955], ["O", 0.6478, 0.2095, 0.8968], ["Hf", 0.0137, 0.654, 0.9325], ["O", 0.0893, 0.1227, 0.9088], ["Hf", 0.5297, 0.1531, 0.7651], ["O", 0.117, 0.9109, 0.7859], ["O", 0.5136, 0.0028, 0.6722], ["O", 0.8123, 0.6355, 0.6753], ["O", 0.0206, 0.5256, 0.6739], ["O", 0.8729, 0.1772, 0.9077], ["Hf", 0.0553, 0.2677, 0.8796], ["O", 0.5131, 0.5048, 0.6744], ["O", 0.8226, 0.1347, 0.674], ["O", 0.7156, 0.8588, 0.9574], ["Sc", 0.0941, 0.2651, 0.7716], ["O", 0.0642, 0.6656, 0.788], ["Hf", 0.9029, 0.4962, 0.7657], ["Sc", 0.8122, 0.2244, 0.8098], ["O", 0.6136, 0.1284, 0.8431], ["O", 0.8056, 0.581, 0.7884], ["O", 0.8286, 0.6335, 0.9567], ["O", 0.8375, 0.8492, 0.7774], ["Hf", 0.4721, 0.1938, 0.872], ["O", 0.8127, 0.3925, 0.8315], ["O", 0.6722, 0.331, 0.9577], ["Hf", 0.3691, 0.8488, 0.9265], ["Hf", 0.5675, 0.7066, 0.8332], ["Hf", 0.1751, 0.0052, 0.9295], ["O", 0.8204, 0.1436, 0.9624], ["O", 0.0419, 0.331, 0.7293], ["Sc", 0.641, 0.4693, 0.7067], ["O", 0.8472, 0.5211, 0.9052], ["O", 0.3177, 0.1309, 0.6748], ["O", 0.5252, 0.5327, 0.8029], ["Hf", 0.6569, 0.9821, 0.6999], ["O", 0.0043, 0.4002, 0.7877], ["O", 0.0998, 0.6171, 0.7303], ["O", 0.8249, 0.0317, 0.7264], ["O", 0.4831, 0.3274, 0.9093], ["O", 0.6671, 0.6412, 0.9036], ["O", 0.5576, 0.3739, 0.8496], ["O", 0.0478, 0.9482, 0.8398], ["O", 0.1193, 0.1318, 0.7295], ["Hf", 0.893, 0.0391, 0.9354], ["O", 0.3686, 0.972, 0.7861], ["Hf", 0.6686, 0.4866, 0.9269], ["O", 0.7952, 0.9117, 0.8982], ["O", 0.4564, 0.2348, 0.7972], ["Hf", 0.2576, 0.5799, 0.8746], ["Hf", 0.7429, 0.9504, 0.7678], ["O", 0.1848, 0.3398, 0.9607], ["Hf", 0.6703, 0.1622, 0.9389], ["O", 0.5965, 0.9633, 0.9149], ["Hf", 0.2435, 0.0607, 0.8158], ["Hf", 0.9259, 0.7788, 0.8049], ["Hf", 0.9288, 0.5112, 0.8632], ["Hf", 0.7124, 0.0746, 0.8748], ["O", 0.5687, 0.8163, 0.7307], ["O", 0.6287, 0.3155, 0.6744], ["O", 0.3891, 0.7303, 0.958], ["Hf", 0.3476, 0.3762, 0.8281], ["O", 0.0153, 0.8317, 0.909], ["O", 0.0174, 0.0205, 0.675], ["O", 0.306, 0.1716, 0.9569], ["O", 0.8249, 0.5127, 0.7261], ["O", 0.13, 0.8314, 0.674], ["O", 0.1776, 0.8432, 0.9562], ["Hf", 0.4865, 0.1454, 0.6972], ["Hf", 0.1839, 0.5767, 0.8044], ["O", 0.2485, 0.4104, 0.9], ["O", 0.8995, 0.1287, 0.7848], ["Hf", 0.154, 0.9985, 0.705], ["O", 0.6357, 0.8199, 0.6725], ["O", 0.1757, 0.3943, 0.8428], ["Hf", 0.6052, 0.7664, 0.9198], ["O", 0.3562, 0.0021, 0.8442], ["O", 0.5709, 0.5776, 0.733], ["O", 0.3385, 0.0148, 0.9075], ["O", 0.9194, 0.6791, 0.8508], ["O", 0.2009, 0.2086, 0.8], ["Hf", 0.9955, 0.1672, 0.7014], ["O", 0.8879, 0.1728, 0.8492], ["Hf", 0.9801, 0.6607, 0.6986], ["O", 0.7231, 0.3139, 0.7773], ["O", 0.2783, 0.4654, 0.7874], ["O", 0.0164, 0.9961, 0.961], ["Hf", 0.3257, 0.3495, 0.9333]]}, "definitions": "The barrier for holes is the channel's valence edge less the insulator's, and that for electrons is the insulator's conduction edge less the channel's. By our own rule, the glass's valence edge passes over one filled level for every 20 anions, which in oxides usually puts it 0.2 to 0.7 eV under the highest, and with nitrogen can put it further. Its conduction edge passes over up to as many empty levels that are spread over fewer than ten atoms.", "run_times": ["r²SCAN and HSE06 on the channel's crystal (4 atoms): 11 s on 16 vCPUs (Intel Xeon).", "melt, quench and vibrations of the glass with PET-MAD, 6 runs (106 atoms): 2,211 to 2,326 s each on 4 vCPUs (AMD EPYC).", "r²SCAN relaxation of the glass in the DFT code, 6 runs (106 atoms): 157 to 809 s each on 16 vCPUs (AMD EPYC, Intel Xeon).", "levels of the glass in the DFT code, once with HSE06 and twice with dielectric-dependent PBE0, 6 runs (106 atoms): 526 to 819 s each on 16 vCPUs (AMD EPYC, Intel Xeon).", "melt and quench of the insulator on the channel with PET-MAD, 10 runs (283 atoms): 843 to 2,110 s each on 16 vCPUs (AMD EPYC, Intel Xeon).", "r²SCAN relaxation of the stack in the DFT code, 10 runs (373 atoms): 414 to 1,133 s each on 16 vCPUs (AMD EPYC, Intel Xeon)."]}